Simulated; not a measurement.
{"formula": "LaAlGe", "space_group": "I4_1md", "property": "phonon spectrum", "method": {"name": "harmonic phonons by finite displacements in r²SCAN", "program": "The DFT code for the forces and phonopy 4.13 for the interpolation, with our own scripts for the force constants and sums", "known_error": "In our tests on crystals that r²SCAN makes metals without moments, the entropy at 298 K was typically 2% from the measured one and at worst 13% too low (13 crystals), the highest optical frequency at Γ, without any longitudinal shift, typically 4% and at worst 14% (14), and the zone's boundary wasn't tested."}, "notes": ["The force constants are from frozen waves at 10 distinct wavevectors, on a superlattice that is at least 12 Å across.", "The electrons are smeared by 0.15 eV, which weakens any anomaly that comes from the Fermi surface.", "The sums over the modes are given whether or not the crystal survives to each temperature, and leave out anharmonicity, thermal expansion and the electrons' part.", "The k-points can move a metal's low modes far: in our tests a denser mesh raised one by half in one metal, and made a large imaginary one real in another.", "An instability that the Fermi surface causes between the calculated wavevectors could be missed, as could a weak one to a uniform strain.", "The Debye temperature is that of a Debye spectrum with the same mean frequency, and can lie far from the usual one, which rests on the sound waves.", "The dispersion's lines are in the reciprocal axes of the conventional cell, and run from Γ up to the wave that doubles the primitive cell. A point with * is interpolated, which is least sure for the lowest branches, and can make a real mode imaginary.", "Wavevectors q are in the reciprocal axes of the conventional cell."], "caution": "Some of these results are doubtful; see the notes after them.", "values": {"has_imaginary_modes": false, "highest_frequency_cm-1": 353, "optical_frequencies_at_gamma_cm-1": [78, 78, 108, 108, 112, 125, 125, 147, 168, 168, 193, 330, 330, 339, 353], "frequencies_at_zone_boundary_cm-1": {"q = (0, 0, 1)": [63, 63, 70, 70, 78, 78, 102, 102, 141, 141, 161, 161, 164, 164, 331, 331, 350, 350], "q = (1/2, 0, 1/2)": [88, 89, 104, 108, 112, 113, 118, 119, 123, 133, 155, 159, 183, 193, 320, 333, 341, 347], "q = (1/2, 1/2, 0)": [94, 94, 107, 107, 114, 114, 124, 124, 132, 132, 185, 185, 191, 191, 319, 319, 345, 345]}, "dispersion_cm-1": {"(ζ, 0, 0)": {"ζ = 0": [0, 0, 0, 78, 78, 108, 108, 112, 125, 125, 147, 168, 168, 193, 330, 330, 339, 353], "ζ = 1/4*": [60, 61, 79, 94, 100, 107, 113, 116, 123, 139, 141, 165, 172, 195, 328, 332, 342, 351], "ζ = 1/2": [89, 90, 104, 108, 111, 114, 118, 118, 123, 133, 154, 158, 182, 194, 320, 333, 341, 347], "ζ = 3/4*": [73, 77, 83, 88, 98, 99, 114, 116, 136, 138, 159, 160, 170, 175, 328, 332, 345, 348], "ζ = 1": [63, 63, 70, 70, 78, 78, 102, 102, 141, 141, 161, 161, 164, 164, 331, 331, 350, 350]}, "(ζ, ζ, 0)": {"ζ = 0": [0, 0, 0, 78, 78, 108, 108, 112, 125, 125, 147, 168, 168, 193, 330, 330, 339, 353], "ζ = 1/8*": [33, 43, 66, 89, 91, 105, 111, 114, 127, 131, 144, 166, 171, 194, 330, 331, 342, 352], "ζ = 1/4": [61, 79, 101, 101, 107, 110, 118, 120, 132, 137, 147, 169, 177, 195, 327, 330, 345, 349], "ζ = 3/8*": [81, 98, 104, 112, 113, 114, 117, 122, 131, 135, 172, 183, 184, 194, 322, 324, 345, 346], "ζ = 1/2": [94, 94, 107, 107, 114, 114, 124, 124, 132, 132, 185, 185, 191, 191, 319, 319, 345, 345]}, "(0, 0, ζ)": {"ζ = 0": [0, 0, 0, 78, 78, 108, 108, 112, 125, 125, 147, 168, 168, 193, 330, 330, 339, 353], "ζ = 1/4*": [18, 18, 31, 77, 77, 103, 103, 113, 129, 129, 148, 168, 168, 190, 331, 331, 340, 353], "ζ = 1/2": [36, 36, 60, 76, 76, 94, 94, 113, 135, 135, 150, 166, 166, 181, 331, 331, 343, 353], "ζ = 3/4*": [52, 52, 75, 75, 83, 83, 85, 111, 139, 139, 154, 165, 165, 170, 331, 331, 347, 352], "ζ = 1": [63, 63, 70, 70, 78, 78, 102, 102, 141, 141, 161, 161, 164, 164, 331, 331, 350, 350]}}, "density_of_states": {"bin_width_cm-1": 20, "percent_of_modes": [0, 0, 1, 4, 13, 22, 15, 4, 9, 9, 0, 0, 0, 0, 0, 1, 11, 11]}, "mean_frequency_cm-1": 172, "mean_frequency_by_element_cm-1": {"La": 111, "Al": 255, "Ge": 151}, "debye_temperature_of_the_mean_frequency_K": 331, "widest_gap_cm-1": 124, "branch_groups": [{"branches": 14, "range_cm-1": [0, 195], "kinetic_energy_percent": {"La": 43, "Ge": 39, "Al": 19}}, {"branches": 2, "range_cm-1": [319, 333], "kinetic_energy_percent": {"Al": 87, "Ge": 12}}, {"branches": 2, "range_cm-1": [339, 353], "kinetic_energy_percent": {"Al": 83, "Ge": 17}}], "zero_point_energy_meV_per_atom": 32.1, "vibrational_free_energy_meV_per_atom": {"50 K": 32, "100 K": 28, "200 K": 8, "298 K": -22, "600 K": -156, "1000 K": -394}, "vibrational_entropy_J_per_K_mol_atoms": {"50 K": 3.4, "100 K": 11.6, "200 K": 24.8, "298 K": 33.7, "600 K": 50.5, "1000 K": 63.1}, "isochoric_heat_capacity_J_per_K_mol_atoms": {"50 K": 7.8, "100 K": 15.8, "200 K": 21.5, "298 K": 23.2, "600 K": 24.5, "1000 K": 24.8}, "isochoric_specific_heat_at_298_K_J_per_g_K": 0.292, "mean_on_site_force_constant_N_per_m": {"La": 108, "Al": 118, "Ge": 119}, "rms_displacement_along_one_axis_at_298_K_Å": {"La": 0.075, "Al": 0.095, "Ge": 0.086}, "rms_displacement_along_one_axis_at_0_K_Å": {"La": 0.034, "Al": 0.055, "Ge": 0.043}, "rms_displacement_by_axis_at_298_K_Å": {"La": {"c": 0.076, "perpendicular to c": 0.074}, "Al": {"c": 0.076, "perpendicular to c": 0.103}, "Ge": {"c": 0.073, "perpendicular to c": 0.092}}}, "measured": ["Measured: Debye temperature 436 K (LaPtSi-type tetragonal, calorimetric, heat capacity).", "Measured: highest zone-centre phonon 353 cm⁻¹ (body-centred tetragonal, single crystal, 300 K, polarised Raman)."], "structure": {"cell": {"a": 4.377, "c": 14.759}, "sites": [["La", "4a", 0, 0, 0], ["Al", "4a", 0, 0, 0.4167], ["Ge", "4a", 0, 0, 0.5837]], "relaxed_in": "r²SCAN", "starting_structure": "a measured one from the Crystallography Open Database"}, "ground_state": {"method": "r²SCAN", "program": "dft", "energy_above_hull_meV_per_atom": 0, "magnetic_order": "none"}, "notes_on_the_results": {"notes": ["The zone's boundary is listed only where a wave doubles the cell. The softest mode there has 57% of its kinetic energy on La and 34% on Ge, and moves the atoms mostly perpendicular to c.", "It's calculated as a metal, without LO–TO splitting, so if the real crystal has a gap, the top of each band of modes may be too low."]}, "run_times": {"this_property": ["r²SCAN single point (6 atoms, 1,024 k-points): 27 s on 4 vCPUs (AMD EPYC).", "r²SCAN single point, 57 runs: from 15 s (6 atoms, 1,024 k-points) to 2.7 min (24 atoms, 256 k-points) on 16 vCPUs, summing to 85 min.", "phonopy, phonon spectrum and thermal properties from given force constants (6 atoms): 1 s on 4 vCPUs (AMD EPYC).", "phonopy, phonon density of states from given force constants (6 atoms): 2 s on 4 vCPUs (AMD EPYC).", "phonopy, phonon dispersion from given force constants (6 atoms): 2 s on 4 vCPUs (AMD EPYC).", "Together these used 23 vCPU-hours."]}}